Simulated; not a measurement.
{"formula": "Y3ZrCu4", "space_group": "P4/mmm", "property": "magnetic ordering temperature, exchange couplings and magnons", "method": {"name": "r²SCAN linear response, with a classical Monte Carlo", "program": "The DFT code and UppASD 6.0.2"}, "notes": ["The spins are turned slightly, with all the electrons free to relax, and the energy is mapped on E = −Σ J e·e over pairs of unit vectors, so a positive J favours parallel spins.", "The model leaves out anisotropy, which can hold a collinear order against a small gain.", "The Curie–Weiss temperature is much rougher than an ordering temperature, and can have the wrong sign where couplings compete.", "A coupling's neighbours are the number of such pairs that an atom of its first site has, on average."], "caution": "Some of these results are doubtful; see the notes after them.", "values": {"curie_temperature_K": null, "mean_field_temperature_K": null, "curie_weiss_temperature_K": 63, "model_keeps_the_order": false, "magnon_bandwidth_meV": null, "mean_spins_with_what_they_induce_μB": {"Zr": 0.34}, "chief_couplings": [{"pair": "Zr–Zr", "distance_Å": 3.41, "neighbours": 4, "J_meV": 1.91}, {"pair": "Zr–Zr", "distance_Å": 4.82, "neighbours": 4, "J_meV": 0.83}, {"pair": "Zr–Zr", "distance_Å": 6.81, "neighbours": 4, "J_meV": 0.33}, {"pair": "Zr–Zr", "distance_Å": 7.62, "neighbours": 8, "J_meV": 0.31}, {"pair": "Zr–Zr", "distance_Å": 9.64, "neighbours": 4, "J_meV": 0.14}, {"pair": "Zr–Zr", "distance_Å": 10.77, "neighbours": 8, "J_meV": 0.09}, {"pair": "Zr–Zr", "distance_Å": 13.69, "neighbours": 2, "J_meV": -0.28}]}, "structure": {"cell": {"a": 3.407, "c": 13.689}, "sites": [["Y", "1a", 0, 0, 0], ["Y", "2g", 0, 0, 0.2558], ["Zr", "1b", 0, 0, 0.5], ["Cu", "2h", 0.5, 0.5, 0.1259], ["Cu", "2h", 0.5, 0.5, 0.3967]], "relaxed_in": "r²SCAN", "starting_structure": "a calculated one from the Alexandria database"}, "ground_state": {"method": "r²SCAN", "program": "dft", "energy_above_hull_meV_per_atom": 41, "magnetic_order": "ferromagnetic", "kind_of_order_is_decided_in_this_method": false}, "notes_on_the_results": {"notes": ["No d or f shell in it has a moment of over 0.25 μB, so the model takes the atoms with the largest moments for its spins. Such moments needn't act as rigid spins, so its temperatures may be far off.", "In this calculation it is a metal.", "All of one atom's couplings add up to: Zr +16.3 meV. The model fades them out between 12 and 24 Å, and each sum is of the faded ones, though the chief couplings are given whole.", "Cooled in UppASD, the model ends in another collinear order, 0.18 meV per spin below this order. That gain is 2.2% of the cooled state's energy. In that state the Zr–Zr pairs at 13.69 Å that are parallel in this order have a mean cosine of −1.00, and the Zr–Zr pairs at 15.67 Å that are parallel in this order have a mean cosine of −1.00.", "In a classical Monte Carlo (UppASD) the cooled state orders at 48 K, against 64 K in mean field. Since that state isn't the collinear order that was calculated, neither of its temperatures is given as a value. In one direction its order has next to no stiffness, since its layers or chains are hardly coupled or since couplings cancel, and a lone layer or chain of such spins never quite orders. So the Monte Carlo's figure is only an estimate: the temperature at which the order spreads across the finite sample that was simulated, or across one of its layers. Whether and where the real crystal orders would depend on its anisotropy and on quantum fluctuations, which are left out.", "The response is on a k-mesh of 648 points, with a smearing of 0.1 eV.", "A metal's distant couplings converge slowly. In our test on 142 metals of up to 16 atoms, by the force theorem, a k-mesh 1.5 times as fine, with the couplings faded out by 36 Å, changed the mean-field temperature by a median 1%. It changed those stiffnesses and magnon speeds that we would give as values by a median 3%, and one in ten by over 14%, and it reversed the order's stability against small turns in 9 of the metals.", "The remaining notes are on the crystal's structure and ground state.", "The magnetic order is undecided, since the lowest states are too close to rank with confidence. DFT often gives a metal weak moments that the real one lacks, so this one's may not be real."]}, "run_times": {"this_property": ["r²SCAN single point (8 atoms, 98 k-points, spin-polarised, light settings): 19 s on 4 vCPUs (Intel Xeon).", "r²SCAN single point with exchange couplings (8 atoms, 648 k-points, spin-polarised): 3.2 min on 8 vCPUs (Intel Xeon).", "UppASD, classical Heisenberg Monte Carlo temperature scan with the model's ground state (1 spin and 175 couplings per cell, supercells of some thousands of spins): 6.5 min on 2 vCPUs (AMD EPYC).", "Together these used 40 vCPU-minutes."]}}